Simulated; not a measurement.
{"formula": "Ca(OH)2", "space_group": "P-3m1", "property": "the elastic constants, and the bulk, shear and Young's moduli", "method": {"name": "small strains, starting from the crystal as relaxed in LAK", "program": "VASP 6.6.1", "run_in": "LAK", "as_run": ["VASP strained the relaxed crystal, in LAK."], "by_quantity": ["bulk modulus: LAK, Hill's mean"], "in_general": "The cell is strained slightly along each independent direction, its atoms are relaxed, and the elastic constants are read from the stresses, in the ground state's own method and magnetic order. The moduli are Hill's means for a dense polycrystal at 0 K. They say how a perfect crystal gives at first, and nothing of when it yields or breaks. Our DFT code, VASP or ABINIT gives the forces and stresses, and our own scripts fit the constants to them. Outside our DFT code they also relax the atoms, and they correct VASP's stress for its cutoff."}, "notes": ["VASP strained the relaxed crystal, in LAK."], "values": {"bulk_modulus_in_GPa": 44, "shear_modulus_in_GPa": 26, "Young's_modulus_in_GPa": 65}, "structure": {"cell": {"a": 3.597, "c": 4.82}, "sites": [["Ca", "1a", 0, 0, 0], ["O", "2d", "1/3", "2/3", 0.2375], ["H", "2d", "1/3", "2/3", 0.4371]], "relaxed_in": "LAK", "starting_structure": "a measured one from the Crystallography Open Database"}, "notes_on_the_results": {"notes": ["Elastic constants in GPa (atoms relaxed under strains of about 1%, x along a and y in the plane of a and b): C₁₁ = 115, C₁₂ = 36.2, C₁₃ = 17.4, C₃₃ = 56.8, C₄₄ = 15.9, C₁₄ = −2.2.", "A polycrystal, by Hill's mean: bulk modulus 44.2 GPa, shear modulus 26.0 GPa, Young's modulus 65.2 GPa, Poisson's ratio 0.25."]}, "run_times": {"this_calculation": ["The learned potential PET-OMat, finite-difference Hessian to precondition DFT's relaxation, 5 runs (5 atoms): 14 to 15 s each on 4 vCPUs (AMD EPYC), summing to 71 s.", "VASP, LAK relaxation in a fixed cell for the elastic constants, 5 runs (5 atoms, 384 k-points): from 44 s (1 step) to 4.4 min (6 steps) on 4 vCPUs (AMD EPYC), summing to 14 min.", "Together these used 61 vCPU-minutes."]}}